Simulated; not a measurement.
{"property": "binding energies and charge levels of a defect pair", "host": "zinc-blende InP", "formula": "InP", "space_group": "F-43m", "defect": "C on a site of P next to Zn on a site of In", "symbol": "C_P–Zn_In", "method": "The defects' values and the gaps are calculated by DFT, and not measured. The main ones are the hybrid HSE06's, with r²SCAN's beside them where those were obtained. The program is the DFT code, a plane-wave PAW code, at 420 eV, with one mean-value k-point in each supercell. In every functional the cell is held at r²SCAN's lattice, and the host's sites and the distances between them are r²SCAN's. At each charge r²SCAN relaxed many starts in the small cell (sites, bonds made or broken, spins and random moves), and the best of those in the main cell. HSE06 then relaxed the best few at the charges that might be stable, with further starts where a carrier might settle on one atom. In the main cell the lowest states' energies add r²SCAN's change from that k-point to a 2×2×2 mesh. Charged cells have Kumagai and Oba's correction (Phys. Rev. B 89, 195205), by our own code, with the static permittivity. Band edges are the perfect crystal's in the same functional, a hybrid's from a coarse mesh plus r²SCAN's change to a fine one, and they aren't shifted to the measured gap. As a check of the size, r²SCAN's lowest structures were relaxed again in the large cell. There is no spin–orbit coupling, dispersion term or vibrational energy. Each run's spin is collinear and fixed. Open shells with no net spin were tried only on dangling bonds in a covalent crystal, or where some moments had turned over by themselves. Holes on separate anions were mostly tried only with parallel spins, so their net spin is undecided.", "known_error": "Against 60 measured levels of pairs, most of them in Si and none a deep one in an oxide, this method's HSE06 missed by 0.09 eV on average and by at most 0.42, so close levels or spins may be in the wrong order, and 14 of the 60 came out metastable or at or beyond a band's edge. Against 18 measured binding energies HSE06 missed by 0.21 eV on average and by at most 0.74, nearly always binding too strongly. Other functionals' values weren't checked against measurements. Levels in wide-gap oxides and nitrides are probably less sure, since they move with the share of exact exchange. The large cell moved about 95% of r²SCAN's levels and bindings by 0.09 eV or less, though it tends to move a layered host's further. Searching 61 defects again, with three times the random moves, found a lower state in HSE06 for 5 of them, by 0.2 to 0.5 eV, and at 7 of 183 stable charges.", "definitions": "The two parts are nearest neighbours of their kinds of site, except where an atom has left its site and joins them, and an interstitial lies beside its partner or on an atom beside it. A binding energy is the separate parts' energy less the pair's, so it's positive where they attract. At a fixed charge the parts share it in the cheapest way that their counted states allow, which may leave a hole (h⁺) or an electron (e⁻) to the crystal. At a given Fermi level each has its own stable charge, and electrons come and go at that level. A neutral defect is the lowest of its neutral state and its charged ones with their carriers given to the crystal, at the band's edge or self-trapped. Each charge has the lowest sites, shape and spin that were found for it, so a level may join states on unlike sites. Levels are thermodynamic. Stable charges, structures and unlabelled values are HSE06's. A level at or just beyond an edge is of a localised state, and may lie inside the real gap, above all where HSE06's is too narrow. Another functional's values are for the same charges, from its own valence band, and may lie outside its own gap. They're left out where no such state was obtained in it, or its lowest isn't counted. A state isn't counted if a carrier has over 30% of its weight spread on the far half of the atoms, so shallow, hydrogen-like levels are missing, and such a donor or acceptor shows as charged across the gap. Nor is one in which the host breaks down at an extreme charge, by joining its anions with more holes than the parts bring or by further atoms leaving their sites, though most that have a milder charge's shape do count, as do most pairs with v_O at +2. Such states weren't searched in full. A state's energy is its cell's less the perfect cell's, with its electrons exchanged at the valence band's top and no reservoir for its atoms. Its nearest atoms are in Å from its middle. An atom's moment is the spin in its share of the cell, which can be a neighbour's dangling bond's. A small v is a vacancy.", "notes_with_values_in_HSE06_unless_they_name_another_method": ["Some of these results are doubtful; see the notes after them."], "band_gap_eV": {"HSE06": 1.35, "r2SCAN": 1.03}, "binding_energies": {"at_fixed_charge": [{"reaction": "C_P(-1) + Zn_In(-1) + 4 h⁺ → C_P–Zn_In(+2)", "binding_eV": {"HSE06": 0.28}}, {"reaction": "C_P(-1) + Zn_In(-1) + h⁺ → C_P–Zn_In(-1)", "binding_eV": {"HSE06": -0.12}}, {"reaction": "C_P(-1) + Zn_In(-1) → C_P–Zn_In(-2)", "binding_eV": {"HSE06": -0.56, "r2SCAN": -0.56, "r2SCAN_in_the_large_cell": -0.55}}], "by_fermi_level_in_HSE06": [{"fermi_level": "the valence band's top", "reaction": "C_P(-1) + Zn_In(-1) → C_P–Zn_In(+2) + 4 e⁻", "binding_eV": {"HSE06": 0.28}}, {"fermi_level": "mid-gap", "reaction": "C_P(-1) + Zn_In(-1) → C_P–Zn_In(-2)", "binding_eV": {"HSE06": -0.56}}, {"fermi_level": "the conduction band's bottom", "reaction": "C_P(-1) + Zn_In(-1) → C_P–Zn_In(-2)", "binding_eV": {"HSE06": -0.56}}], "between_neutral_defects_in_HSE06": {"binding_eV": {"HSE06": -0.12}, "with_their_carriers_in_the_crystal": ["C_P–Zn_In(-1)", "C_P(-1)", "Zn_In(-1)"]}, "further_apart_in_r2SCAN": {"charge": -2, "about": "Some pairings beyond nearest neighbours, on the nearest pair's kinds of site, each relaxed once at its spin, with no search. A negative energy means that it's bound more strongly.", "pairings": [{"sites_apart_Å": 4.9, "energy_above_the_nearest_pair_eV": {"r2SCAN": -0.31}}]}}, "stable_charges_in_HSE06": [2, -1, -2], "charge_transition_levels": [{"transition": "(+2/-1)", "above_valence_band_eV": {"HSE06": 0.13, "r2SCAN": -0.16, "r2SCAN_in_the_large_cell": -0.16}, "below_conduction_band_in_HSE06_eV": 1.22}, {"transition": "(-1/-2)", "above_valence_band_eV": {"HSE06": 0.44, "r2SCAN": 0.17, "r2SCAN_in_the_large_cell": 0.16}, "below_conduction_band_in_HSE06_eV": 0.91}], "levels_of_metastable_charges_between": [{"transition": "(+2/+1)", "above_valence_band_eV": {"HSE06": 0.14, "r2SCAN": -0.13, "r2SCAN_in_the_large_cell": -0.12}, "below_conduction_band_in_HSE06_eV": 1.21}, {"transition": "(+1/0)", "above_valence_band_eV": {"HSE06": 0.27, "r2SCAN": -0.19}, "below_conduction_band_in_HSE06_eV": 1.08}], "levels_at_or_just_beyond_an_edge_in_HSE06": [{"transition": "(+3/+2)", "above_valence_band_eV": {"HSE06": -0.06, "r2SCAN": -0.34, "r2SCAN_in_the_large_cell": -0.32}, "below_conduction_band_in_HSE06_eV": 1.42}], "parts_alone": {"C_P": {"stable_charges_in_HSE06": [-1], "charge_transition_levels": []}, "Zn_In": {"stable_charges_in_HSE06": [-1], "charge_transition_levels": []}}, "states": [{"method": "HSE06, with r²SCAN's change to the finer mesh in its energy", "charge": 4, "stable_for_fermi_levels_eV": null, "net_spin_μB": 0, "structure": "One C lies between the sites, with 2 P at 1.75 Å and 1 Zn at 1.89 Å. One Zn lies between the sites, with 1 C at 1.89 Å and 1 P at 2.14 Å. A 4-fold site of In is empty, 1.11 Å from the C and 1.18 Å from the Zn. A 4-fold site of P is empty, 3.35 Å from the C and 3.34 Å from the Zn. The two empty sites are 2.56 Å apart. Those two atoms are 1.89 Å apart.", "energy_eV": {"HSE06": 2793.193}, "of_which_Kumagai_Oba_correction_eV": 1.155}, {"method": "HSE06, with r²SCAN's change to the finer mesh in its energy", "charge": 3, "stable_for_fermi_levels_eV": null, "net_spin_μB": 1, "structure": "One C lies 0.95 Å from a 4-fold site of In, with 2 P at 1.80 Å and 1 Zn at 1.88 Å. One Zn lies between the sites, with 1 C at 1.88 Å and 1 P at 2.16 Å. A 4-fold site of P is empty, 3.10 Å from the C and 3.03 Å from the Zn. Those two atoms are 1.88 Å apart. Its largest moments, in μB, are 0.52 on C.", "energy_eV": {"HSE06": 2793.014}, "of_which_Kumagai_Oba_correction_eV": 0.626}, {"method": "HSE06, with r²SCAN's change to the finer mesh in its energy", "charge": 2, "stable_for_fermi_levels_eV": [0.0, 0.13], "net_spin_μB": 0, "structure": "One P lies between the sites, with 1 C at 1.71 Å, 1 Zn at 2.57 Å and 4 In at 2.70 to 3.41 Å. One C lies between the sites, with 1 P at 1.71 Å and 2 In at 2.29 Å. One Zn lies 0.43 Å from a 4-fold site of In, with 3 P at 2.31 to 2.57 Å and 1 C at 2.84 Å. A 4-fold site of P is empty, 2.87 Å from the P, 1.36 Å from the C and 2.83 Å from the Zn. A 4-fold site of P is empty, 1.47 Å from the P, 3.15 Å from the C and 2.83 Å from the Zn. The two empty sites are 4.18 Å apart.", "energy_eV": {"HSE06": 2792.949}, "of_which_Kumagai_Oba_correction_eV": 0.236, "nearest_atoms": ["P 0.55 -0.55 -0.68", "C -0.65 0.65 -0.88", "Zn 0.03 -0.03 1.79", "In -2.70 -0.08 -1.59", "In 0.08 2.70 -1.59", "P -1.42 -1.49 2.82", "P 1.49 1.42 2.82", "In 2.95 0.18 -1.67", "In -0.18 -2.95 -1.67", "In -3.24 3.24 1.69", "In 3.31 -3.31 1.69", "P 1.55 1.51 -3.30", "P -1.51 -1.55 -3.30"], "next_state_found": {"method": "HSE06, with r²SCAN's change to the finer mesh in its energy", "higher_by_eV": {"HSE06": 0.27}, "net_spin_μB": 0, "structure": "One P lies between the sites, with 1 C at 1.69 Å, 2 In at 2.57 to 2.77 Å and 1 P at 3.05 Å. One C lies between the sites, with 2 P at 1.69 to 1.79 Å and 1 In at 2.18 Å. One Zn lies 0.63 Å from a 4-fold site of In, with 3 P at 2.29 to 2.38 Å. A 4-fold site of P is empty, 1.80 Å from the P, 3.13 Å from the C and 3.13 Å from the Zn. A 4-fold site of P is empty, 2.58 Å from the P, 2.67 Å from the C and 5.45 Å from the Zn. The two empty sites are 4.18 Å apart. Of the host's other atoms, these have drawn together: In–In from 4.18 to 2.97 Å."}}, {"method": "HSE06, with r²SCAN's change to the finer mesh in its energy", "charge": 1, "stable_for_fermi_levels_eV": null, "net_spin_μB": 1, "structure": "One C lies between the sites, with 1 P at 1.80 Å and 3 In at 2.30 to 2.32 Å. One P lies between the sites, with 1 C at 1.80 Å and 3 In at 2.62 to 2.63 Å. One Zn lies 0.58 Å from a 4-fold site of In, with 3 P at 2.34 Å. A 4-fold site of P is empty, 1.31 Å from the C, 3.05 Å from the P and 3.14 Å from the Zn. A 4-fold site of P is empty, 3.04 Å from the C, 1.35 Å from the P and 6.97 Å from the Zn. The two empty sites are 4.18 Å apart. Its largest moments, in μB, are 0.36 on P, 0.25 on C and 0.14 on In.", "energy_eV": {"HSE06": 2793.093}, "of_which_Kumagai_Oba_correction_eV": 0.032}, {"method": "HSE06, with r²SCAN's change to the finer mesh in its energy", "charge": 0, "stable_for_fermi_levels_eV": null, "net_spin_μB": 0, "structure": "One Zn lies 0.53 Å from a 4-fold site of In, with 3 P at 2.35 Å. One C lies 0.58 Å from a 4-fold site of P, with 3 In at 2.23 Å. Those two atoms are 3.67 Å apart.", "energy_eV": {"HSE06": 2793.367}, "of_which_Kumagai_Oba_correction_eV": 0}, {"method": "HSE06, with r²SCAN's change to the finer mesh in its energy", "charge": -1, "stable_for_fermi_levels_eV": [0.13, 0.44], "net_spin_μB": 1, "structure": "One C lies 0.40 Å from a 4-fold site of P, with 3 In at 2.19 Å. One Zn lies 0.46 Å from a 4-fold site of In, with 3 P at 2.35 Å. Those two atoms are 3.42 Å apart. Its largest moments, in μB, are 0.84 on C.", "energy_eV": {"HSE06": 2793.345}, "of_which_Kumagai_Oba_correction_eV": 0.136, "nearest_atoms": ["C -0.99 -0.99 0.99", "Zn 0.99 0.99 -0.99", "In -2.09 -2.09 -0.55", "In -2.09 0.55 2.09", "In 0.55 -2.09 2.09", "P 2.15 -0.70 -2.15", "P -0.70 2.15 -2.15", "P 2.15 2.15 0.70"]}, {"method": "HSE06, with r²SCAN's change to the finer mesh in its energy", "charge": -2, "stable_for_fermi_levels_eV": [0.44, 1.35], "net_spin_μB": 0, "structure": "One C lies on a 4-fold site of P, with 1 Zn at 2.07 Å and 3 In at 2.20 Å. One Zn lies 0.41 Å from a 4-fold site of In, with 1 C at 2.07 Å and 3 P at 2.52 Å. Those two atoms are 2.07 Å apart.", "energy_eV": {"HSE06": 2793.783}, "of_which_Kumagai_Oba_correction_eV": 0.447, "nearest_atoms": ["C -0.60 -0.60 0.60", "Zn 0.60 0.60 -0.60", "In -1.88 0.64 1.89", "In -1.88 -1.88 -0.64", "In 0.64 -1.88 1.88", "P -0.55 2.18 -2.18", "P 2.18 -0.55 -2.18", "P 2.18 2.18 0.56"]}], "search": {"charges_tried": [-4, -3, -2, -1, 0, 1, 2, 3, 4, 5, 6], "r2SCAN_relaxations_in_the_small_cell": 603, "r2SCAN_relaxations_in_the_main_cell": 86, "HSE06_relaxations": 25}, "host_crystal": {"lattice": "relaxed in r²SCAN", "primitive_cell_Å": ["2.9536 -2.9536 0.0000", "-2.9536 0.0000 -2.9536", "2.9536 2.9536 0.0000"], "atoms_Å": ["In 0.0000 0.0000 0.0000", "P 1.4768 -1.4768 -1.4768"], "static_permittivity_in_r2SCAN_xx_yy_zz": [12.7, 12.7, 12.7], "supercells": {"small": {"atoms": 64, "nearest_image_Å": 11.8}, "main": {"atoms": 216, "nearest_image_Å": 17.7, "matrix": [[-3, -6, -3], [-3, 0, 3], [-3, 0, -3]], "k_point": [0.23, -0.23, -0.25]}, "large": {"atoms": 512, "nearest_image_Å": 23.6}}}, "notes_on_the_results": {"notes_with_values_in_HSE06_unless_they_name_another_method": ["C_P–Zn_In(+3) has rearranged so that the C lies 0.95 Å from a site of In, so its binding and levels aren't those of a plain pair on nearest sites.", "C_P–Zn_In(+2) is metastable: in r²SCAN the same atoms are 0.48 eV lower as another defect, which isn't counted and wasn't itself searched. There: One C lies 0.30 Å from a 4-fold site of In, with 3 P at 1.95 Å and 1 Zn at 2.04 Å. One Zn lies 0.82 Å from a 4-fold site of P, with 1 C at 2.04 Å, 3 In at 3.00 to 3.04 Å and 3 P at 3.17 to 3.18 Å. Those two atoms are 2.04 Å apart.", "C_P–Zn_In(+2) has more of the host's atoms off their sites than at -2, so its further carriers may be held by the rearranged host as much as by the defect."]}, "run_times": ["search of many r²SCAN relaxations, four at a time, in the small cell, 15 runs (64 atoms): 997 to 2,234 s each on 16 vCPUs (AMD EPYC, Intel Xeon).", "r²SCAN relaxation, in the main cell, 88 runs: 4 to 26 s each on one H100.", "HSE06 band edges, in the primitive cell (2 atoms): 10 s on 32 vCPUs (AMD EPYC).", "r²SCAN band edges, in the primitive cell, 2 runs (2 atoms): 5 to 24 s each on 32 vCPUs (AMD EPYC).", "HSE06 relaxation, in the main cell, 26 runs: 12 to 48 s each on one H100.", "r²SCAN single point, in the main cell on 2×2×2 k-points, 40 runs: 8 to 16 s each on one H100.", "r²SCAN single point, in the main cell, 15 runs: 4 to 7 s each on one H100.", "r²SCAN relaxation, in the large cell, 7 runs: 12 to 40 s each on one H100."]}